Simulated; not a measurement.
{"formula": "MgCuP", "space_group": "Pnma", "property": "point defect", "of": {"defect": "Pm on Cu's site"}, "method": {"name": "HSE06 supercell at one k-point, with the atoms held where r²SCAN left them after a search in PBEsol, and corrected for its size, with the 4f electrons of Pm held in the core, as many as Pm³⁺ has", "program": "VASP 6.6.1, with our DFT code for the band gap and the permittivities, our DFT code for the step to the valence-band top, our DFT code for the search for higher spins, and pydefect 0.10.1 for the correction", "known_error": "This sort of defect wasn't checked systematically, but donors' levels deeper than 0.1 eV were 0.3 eV from measured ones on average, and anion vacancies' 0.5 eV; any level at which the 4f shell of Pm gains or loses an electron is missing, and so is any charge that needs one. Any check of this hybrid's levels against measurement, here or in the notes, used r²SCAN's step from the supercell's highest filled level to the valence-band top. None was repeated with the hybrid's own step, which is used here. That step is calculated in our DFT code, and is taken to be the same in VASP."}, "notes": ["Charges from +2 to 0 were calculated, in a supercell of 48 atoms whose images lie 9.6 Å apart. There, at one mean-value k-point, away from Γ, VASP relaxed nine defect structures with PBEsol, and then, with r²SCAN, the best at each charge that the defect held. A relaxation stops, often at its first step in the second functional, once it is predicted to gain under 4 meV more in the first or 8 meV in the second, and that gain is counted. One that runs out of steps may have up to 50 meV left. The size correction (after Kumagai and Oba) uses a static permittivity of 20 to 23 by axis.", "Only the nearest neighbours are listed, so longer bonds may be left out."], "caution": "Some of these results are doubtful; see the notes after them.", "structure": {"cell": {"a": 6.494, "b": 3.824, "c": 7.089}, "sites": [["Mg", "4c", 0.0311, 0.25, 0.1802], ["Cu", "4c", 0.1253, 0.25, 0.5615], ["P", "4c", 0.2537, 0.25, 0.8785]], "relaxed_in": "r²SCAN", "starting_structure": "a calculated one from the Materials Project"}, "values": {"host_band_gap_eV": 0.49, "stable_charges": [2, 1, 0], "further_charges_may_be_stable": true, "transition_levels": [{"charges": "+2/+1", "above_valence_band_eV": null, "below_conduction_band_eV": null}, {"charges": "+1/0", "above_valence_band_eV": null, "below_conduction_band_eV": null}]}, "ground_state": {"method": "r²SCAN", "program": "our DFT code", "energy_above_hull_meV_per_atom": 0, "magnetic_order": "none"}, "notes_on_the_results": {"notes": ["VASP then ran HSE06 on three of the defect's structures and on the perfect cell, with the atoms held. Those are the states that were stable in r²SCAN or might become so, and the hybrid hasn't tested any other charge. The valence-band top is the perfect cell's highest level, moved by HSE06's own step from its k-point to the true top, and the gap of 0.5 eV is HSE06's by our DFT code. The step from the perfect cell's highest filled level to the valence-band top is 0.52 eV, by two HSE06 runs in our DFT code on r²SCAN's structures: the perfect supercell at its one k-point, and the crystal's own cell on a k-mesh. Having only one k-point shifts that level, usually downwards through the exact exchange, and counting the step from it cancels that error.", "A carrier is widely spread in the hybrid. In so small a cell its exchange with itself and the size correction then make its level too deep, so that isn't settled.", "As the Fermi level rises through the gap, the defect's charge goes from +2 to +1, then 0. (+2/+1) isn't settled, and came out 0.24 eV above the valence-band top and 0.26 eV below the conduction-band bottom. (+1/0) isn't settled, and came out 0.41 eV above the valence-band top and 0.09 eV below the conduction-band bottom. No negative state was found to be stable in the gap.", "Counting from the valence-band top, the study from r²SCAN's energies, in the same gap, has (+2/+1) at 0.30 eV; (+1/0) at 0.49 eV.", "At a charge of +2, it has 4 P at 2.60 to 2.67 Å, 2 Cu at 2.95 Å and 6 Mg at 3.04 to 3.17 Å, where Cu had 4 P at 2.40 to 2.45 Å, 2 Cu at 2.66 Å and 6 Mg at 2.77 to 3.14 Å. At a charge of +1, with one unpaired electron, it has 4 P at 2.62 to 2.73 Å, 2 Cu at 2.92 to 2.95 Å and 6 Mg at 3.06 to 3.11 Å, where Cu had 4 P at 2.40 to 2.45 Å, 2 Cu at 2.66 Å and 6 Mg at 2.77 to 3.14 Å. At a charge of 0, it has 4 P at 2.61 to 2.80 Å, 2 Cu at 2.95 to 2.98 Å and 6 Mg at 3.04 to 3.11 Å, where Cu had 4 P at 2.40 to 2.45 Å, 2 Cu at 2.66 Å and 6 Mg at 2.77 to 3.14 Å, and lies 0.3 Å off the site.", "Where a closed shell's last filled and first empty orbitals lay close in energy and were at least partly localised, our DFT code relaxed it in r²SCAN both without spin and as a triplet. For the charge of 0, where they lay 0.47 eV apart, the triplet lies 0.17 eV higher than the closed shell. Our DFT code then ran HSE06 on both spins, each held at its own structure in r²SCAN. In HSE06 the triplet at 0 is 0.27 eV higher than the closed shell. No state with opposed spins and no net moment was sought.", "At a charge of +1 and 0 a carrier has a wide orbital, which in so small a cell gains up to 0.19 eV too much by exchange with itself, so it may be bound that much less.", "The 4f electrons of Pm are held in the core, so any band edge, level or trapping that they would bring is left out. No run was made at a negative charge, since the search stops where PBEsol shows no level of the defect's own for more electrons, so such a state isn't ruled out. That near the valence-band top, and at so high a charge, (+2/+1) may not lie in the gap at all, given the error of the correction for the cell's size.", "The remaining notes are on the crystal's structure and ground state.", "In r²SCAN, a gap as narrow as this crystal's is often half the real one, or less."]}, "run_times": {"this_property": ["Our DFT code, r²SCAN single point (12 atoms, 54 k-points): 8 s on 4 vCPUs (AMD EPYC).", "Our DFT code, HSE06 single point with band energies (12 atoms, 108 k-points, bands at 3 k-points): 89 s on 16 vCPUs (AMD EPYC).", "Our DFT code, r²SCAN single point with band energies (12 atoms, 108 k-points, bands at 4 k-points): 9 s on 4 vCPUs (AMD EPYC).", "Our DFT code, r²SCAN DFPT Γ-point phonons, permittivity and Born charges with their ground state (12 atoms, 128 k-points, 432-point k-mesh for the density and further k-points of its own for the field's response): 1.9 min on 16 vCPUs (AMD EPYC).", "pydefect, finite-size charge corrections, 7 runs: 2 to 3 s each on 4 vCPUs, summing to 19 s.", "Our DFT code, r²SCAN relaxation of a supercell's atoms, to compare its spins, 2 runs (48 atoms, 1 k-point): 41 s (2 steps) and 2.5 min (spin-polarised, 5 steps) on 4 vCPUs (Intel Xeon).", "Our DFT code, HSE06 single point of a supercell, to compare its spins, 2 runs (48 atoms, 1 k-point): 2.9 min and 5.8 min (spin-polarised) on 4 vCPUs (Intel Xeon).", "Our DFT code, HSE06 single point of the perfect supercell for the step to the valence-band top (48 atoms, 1 k-point): 59 s on 16 vCPUs (Intel Xeon).", "Our DFT code, HSE06 single point with band edges for the step to the valence-band top (12 atoms, 112 k-points): 2.4 min on 16 vCPUs (Intel Xeon).", "Its runs, timed or not, include those on the perfect crystal, and the semilocal search for the defect's structures."]}}